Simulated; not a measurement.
{"formula": "Ca2V3O8", "space_group": "C2/m", "property": "phonon spectrum", "method": {"name": "harmonic phonons by finite displacements in r²SCAN+U", "program": "The DFT code for the forces and phonopy 4.13 for the interpolation, with our own scripts for the force constants and sums", "known_error": "In our tests of r²SCAN on magnetic insulators, mostly with a U, the highest optical frequency at Γ, without any longitudinal shift, was typically 1% from the measured one and at worst 35% (17 crystals), and the entropy, which lacks the spins' part, up to 22% too low (4)."}, "notes": ["The force constants are from frozen waves at 9 distinct wavevectors, on a superlattice that is at least 12 Å across.", "The LO–TO splitting is from Born charges and ε∞ found by perturbation theory with PBEsol+U, on the crystal as relaxed in PBEsol+U, with a U of 2.4 eV on V, so the longitudinal modes and the highest frequency are less sure than the rest.", "The optical frequencies at Γ are without the shift of the longitudinal modes.", "The sums over the modes are given whether or not the crystal survives to each temperature, and leave out anharmonicity, thermal expansion and the spins' part.", "An instability between the calculated wavevectors could be missed, as could a weak one to a uniform strain.", "The Debye temperature is that of a Debye spectrum with the same mean frequency, and can lie far from the usual one, which rests on the sound waves.", "The dispersion's lines are in the reciprocal axes of the conventional cell, and run from Γ up to the wave that doubles the primitive cell. A point with * is interpolated, which is least sure for the lowest branches, and can make a real mode imaginary. At ζ = 0 the longitudinal modes have their shift for that direction.", "Wavevectors q are in the reciprocal axes of the conventional cell.", "The remaining notes are on the crystal's structure and ground state.", "r²SCAN+U can choose the wrong magnetic order, or give one to a crystal that really has none.", "A U can give moments to a compound with one d electron that really has none, as it does the metal SrVO₃, and VO₂, whose ions really pair."], "caution": "The crystal's structure or ground state is in some doubt; see the notes after the results.", "values": {"has_imaginary_modes": false, "highest_frequency_cm-1": 795, "optical_frequencies_at_gamma_cm-1": [153, 163, 186, 187, 209, 210, 217, 221, 231, 233, 261, 262, 287, 317, 324, 345, 347, 354, 357, 389, 410, 429, 446, 456, 492, 499, 530, 556, 563, 573, 616, 619, 638, 642, 686, 718], "highest_longitudinal_frequency_at_gamma_cm-1": 794, "frequencies_at_zone_boundary_cm-1": {"q = (1/2, 1/2, 1/2)": [67, 106, 134, 149, 171, 177, 180, 186, 193, 210, 238, 244, 258, 284, 285, 303, 321, 326, 331, 344, 362, 367, 377, 383, 395, 468, 468, 482, 513, 527, 540, 595, 599, 611, 644, 650, 672, 723, 743], "q = (1, 0, 0)": [85, 86, 142, 156, 160, 166, 172, 206, 213, 224, 226, 228, 231, 245, 295, 300, 312, 312, 350, 352, 357, 359, 390, 409, 422, 446, 458, 494, 500, 538, 549, 554, 564, 637, 640, 641, 696, 722, 743], "q = (1/2, 1/2, 0)": [97, 101, 120, 149, 161, 175, 181, 193, 216, 217, 223, 227, 242, 250, 275, 278, 336, 338, 344, 352, 361, 366, 392, 402, 421, 468, 487, 496, 533, 534, 553, 578, 600, 618, 651, 653, 684, 684, 719], "q = (0, 0, 1/2)": [103, 125, 132, 139, 141, 162, 170, 171, 218, 228, 229, 237, 258, 259, 275, 300, 325, 328, 337, 353, 358, 363, 397, 399, 413, 432, 472, 497, 528, 541, 554, 564, 600, 617, 652, 653, 658, 733, 758], "q = (1, 0, 1/2)": [119, 124, 126, 127, 142, 144, 165, 189, 195, 220, 229, 229, 248, 267, 272, 294, 313, 324, 343, 351, 369, 375, 392, 409, 432, 443, 470, 494, 511, 520, 567, 579, 597, 603, 654, 659, 662, 730, 736]}, "dispersion_cm-1": {"(ζ, 0, 0)": {"ζ = 0": [0, 0, 0, 154, 163, 186, 187, 209, 213, 217, 231, 233, 235, 261, 287, 289, 317, 345, 347, 353, 357, 375, 389, 410, 431, 446, 456, 494, 499, 530, 563, 570, 573, 616, 638, 639, 686, 718, 735], "ζ = 1/2*": [53, 60, 110, 148, 166, 178, 189, 199, 215, 217, 219, 230, 235, 256, 289, 299, 316, 342, 346, 352, 354, 363, 392, 407, 427, 439, 458, 494, 499, 532, 554, 567, 572, 619, 640, 644, 690, 718, 742], "ζ = 1": [85, 86, 142, 156, 160, 166, 172, 206, 213, 224, 226, 228, 231, 245, 295, 300, 312, 312, 350, 352, 357, 359, 390, 409, 422, 446, 458, 494, 500, 538, 549, 554, 564, 637, 640, 641, 696, 722, 743]}, "(0, ζ, 0)": {"ζ = 0": [0, 0, 0, 153, 163, 187, 188, 209, 210, 217, 221, 231, 256, 261, 262, 317, 323, 324, 345, 354, 357, 385, 389, 410, 429, 446, 492, 499, 529, 556, 563, 573, 616, 616, 619, 642, 675, 686, 718], "ζ = 1/2*": [85, 110, 131, 152, 155, 162, 172, 197, 210, 225, 226, 227, 235, 262, 265, 282, 329, 338, 348, 352, 360, 367, 392, 406, 422, 469, 488, 493, 532, 546, 546, 580, 598, 624, 638, 666, 675, 681, 721], "ζ = 1": [85, 86, 142, 156, 160, 166, 172, 206, 213, 224, 226, 228, 231, 245, 295, 300, 312, 312, 350, 352, 357, 359, 390, 409, 422, 446, 458, 494, 500, 538, 549, 554, 564, 637, 640, 641, 696, 722, 743]}, "(0, 0, ζ)": {"ζ = 0": [0, 0, 0, 154, 163, 186, 187, 209, 217, 220, 231, 233, 241, 261, 287, 308, 317, 345, 347, 348, 357, 374, 389, 410, 446, 450, 456, 492, 499, 530, 563, 573, 611, 616, 631, 638, 686, 718, 790], "ζ = 1/4": [74, 79, 124, 147, 151, 168, 186, 190, 200, 208, 238, 240, 258, 258, 281, 309, 322, 326, 335, 344, 372, 373, 396, 399, 435, 436, 471, 494, 512, 532, 563, 571, 603, 620, 623, 647, 684, 719, 789], "ζ = 1/2": [103, 125, 132, 139, 141, 162, 170, 171, 218, 228, 229, 237, 258, 259, 275, 300, 325, 328, 337, 353, 358, 363, 397, 399, 413, 432, 472, 497, 528, 541, 554, 564, 600, 617, 652, 653, 658, 733, 758]}}, "density_of_states": {"bin_width_cm-1": 40, "percent_of_modes": [0, 1, 4, 7, 9, 9, 7, 5, 11, 8, 4, 3, 6, 5, 5, 5, 6, 3, 3, 0]}, "mean_frequency_cm-1": 375, "mean_frequency_by_element_cm-1": {"Ca": 226, "V": 304, "O": 440}, "debye_temperature_of_the_mean_frequency_K": 720, "widest_gap_cm-1": 0, "zero_point_energy_meV_per_atom": 69.8, "vibrational_free_energy_meV_per_atom": {"50 K": 70, "100 K": 69, "200 K": 61, "298 K": 47, "600 K": -32, "1000 K": -192}, "vibrational_entropy_J_per_K_mol_atoms": {"50 K": 0.7, "100 K": 3.4, "200 K": 10.7, "298 K": 17.3, "600 K": 32.1, "1000 K": 44.2}, "isochoric_heat_capacity_J_per_K_mol_atoms": {"50 K": 1.9, "100 K": 6.6, "200 K": 14.5, "298 K": 18.7, "600 K": 23.0, "1000 K": 24.2}, "isochoric_specific_heat_at_298_K_J_per_g_K": 0.674, "mean_on_site_force_constant_N_per_m": {"Ca": 137, "V": 370, "O": 211}, "rms_displacement_along_one_axis_at_298_K_Å": {"Ca": 0.079, "V": 0.071, "O": 0.082}, "rms_displacement_along_one_axis_at_0_K_Å": {"Ca": 0.046, "V": 0.04, "O": 0.055}, "rms_displacement_by_axis_at_298_K_Å": {"Ca": {"a": 0.074, "b": 0.078, "c": 0.085}, "V": {"a": 0.075, "b": 0.072, "c": 0.065}, "O": {"a": 0.081, "b": 0.084, "c": 0.081}}}, "structure": {"cell": {"a": 11.136, "b": 6.189, "c": 4.872, "beta": 111.26}, "sites": [["Ca", "4i", 0.2758, 0, 0.8403], ["V", "2a", 0, 0, 0], ["V", "4h", 0, 0.2707, 0.5], ["O", "4i", 0.0996, 0, 0.3934], ["O", "4i", 0.3975, 0, 0.5455], ["O", "8j", 0.1039, 0.2183, 0.8866]], "relaxed_in": "r²SCAN+U (U = 1 eV on V)", "starting_structure": "a calculated one from the Materials Project"}, "ground_state": {"method": "r²SCAN+U", "program": "dft", "energy_above_hull_meV_per_atom": 23, "magnetic_order": "ferromagnetic", "kind_of_order_is_decided_in_this_method": false}, "notes_on_the_results": {"notes": ["The zone's boundary is listed only where a wave doubles the cell. The softest mode there has 44% of its kinetic energy on V, 35% on O and 21% on Ca. O moves furthest.", "The spectrum has no gap wider than 6 cm⁻¹.", "The forces are those of its calculated ferromagnetic order at 0 K.", "The remaining notes are on the crystal's structure and ground state.", "The magnetic order is undecided, since the lowest states are too close to rank with confidence.", "The gap depends on the order: in r²SCAN+U and on the same k-points, another state, with opposed spins and no net moment, has a gap that is 0.08 eV wider."]}, "run_times": {"this_property": ["r²SCAN+U single point, 64 runs (spin-polarised): from 25 s (13 atoms, 384 k-points) to 3.9 min (26 atoms, 192 k-points) on 16 vCPUs, summing to 86 min.", "r²SCAN+U single point, 86 runs (spin-polarised): from 60 s (26 atoms, 192 k-points) to 10 min (52 atoms, 96 k-points) on 16 vCPUs, summing to 3.9 h.", "PBEsol+U single point, 4 runs (13 atoms, spin-polarised): from 7 s (60 k-points) to 8 s (32 k-points, light settings) on 4 vCPUs (AMD EPYC), summing to 31 s.", "PBEsol+U single point, 2 runs (13 atoms, spin-polarised): 10 s (252 k-points) and 11 s (256 k-points) on 16 vCPUs (AMD EPYC).", "PBEsol+U search for the lowest filling of the orbitals, 2 runs (13 atoms, 24 k-points, spin-polarised, light settings): 5 to 34 s each on 4 vCPUs (AMD EPYC).", "PBEsol+U relaxation (13 atoms, 135 k-points, spin-polarised, 6 steps): 13 s on 16 vCPUs (AMD EPYC).", "PBEsol+U single point with band energies, 3 runs (13 atoms, 252 k-points, spin-polarised): from 10 s (bands at 59 k-points) to 20 s (bands at 262 k-points) on 16 vCPUs (AMD EPYC), summing to 42 s.", "PBEsol+U DFPT permittivity and Born charges with their ground state (13 atoms, 135 k-points, 240-point k-mesh for the field's response in a reduced basis, 720-point k-mesh for the sum of the electric susceptibility, spin-polarised): 4.8 min on 16 vCPUs (AMD EPYC).", "phonopy, phonon spectrum and thermal properties from given force constants (13 atoms): 19 s on 4 vCPUs (Intel Xeon).", "phonopy, phonon density of states from given force constants (13 atoms): 9 s on 4 vCPUs (Intel Xeon).", "phonopy, phonon dispersion from given force constants (13 atoms): 2 s on 4 vCPUs (Intel Xeon).", "Together these used 88 vCPU-hours."]}}